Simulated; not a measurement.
{"series": "on several surfaces: W(CO)₆ dissociates at its bond to CO", "what_changes": "the surface", "about": "These values are gathered from the members' own records, and the series may have further members that aren't given here. A pair of members is compared in the methods that have both. The methods disagree on it if two put it in opposite orders, each by more than any stated margin, and it's otherwise too close to tell if one is within that margin. Signs are counted likewise. A percentage is null where the mean size is within the margin. Agreement between methods doesn't show that they're right.", "quantities": [{"quantity": "the barrier from the lowest earlier minimum on the surface to the saddle, in eV"}, {"quantity": "the largest rise on the whole way from the reactants to the products, any desorption included, in eV"}, {"quantity": "the saddle's energy from the gas, in eV", "methods_and_checks": [{"for": ["bare Ag(111)", "bare Al(111)", "bare Au(111)", "bare Cu(100)", "bare Cu(110)", "bare Cu(111)", "bare Ir(111)", "bare Mo(110)", "bare Nb(110)", "bare Pt(111)", "bare Re(0001)", "bare Rh(111)", "bare Ru(0001)", "bare Ta(110)", "bare TiN(100)", "bare W(110)", "bare cubic TaN(100), distorted"], "about": "Plane-wave PAW DFT on slabs in the DFT code, with no zero-point terms. A learned potential proposed the structures, r²SCAN+rVV10 converged them, and any other method is a single point on those. This sort of step missed our check against measurements. Against 10 barriers from the gas to the dissociation of H₂, CH₄ and NH₃ on elemental metals, derived from experiments, r²SCAN+rVV10 was off by 0.34 eV on average (55% of their mean size), and too low in 9. Of 24 differences over 0.3 eV between those cases, r²SCAN+rVV10 had the right sign in 24, and was off by 0.26 eV (35%) on average. Most of the references are for a rigid face, where ours relaxes. That of H₂ on Ru is on the way in from the gas, where ours is a later saddle. No precursor was checked. RPBE has no dispersion term, so can put a state that dispersion binds, as it does a large adsorbed molecule, far too high. The methods' agreement is therefore also counted without it."}, {"for": ["bare Co(0001)", "bare Ni(111)", "bare Pd(111)", "bare Ti(0001)"], "about": "Plane-wave PAW DFT on slabs in the DFT code, with no zero-point terms. A learned potential proposed the structures, r²SCAN+rVV10 converged them, and any other method is a single point on those. This sort of step missed our check against measurements. Against 10 barriers from the gas to the dissociation of H₂, CH₄ and NH₃ on elemental metals, derived from experiments, r²SCAN+rVV10 was off by 0.34 eV on average (55% of their mean size), and too low in 9. Of 24 differences over 0.3 eV between those cases, r²SCAN+rVV10 had the right sign in 24, and was off by 0.26 eV (35%) on average. Most of the references are for a rigid face, where ours relaxes. That of H₂ on Ru is on the way in from the gas, where ours is a later saddle. No precursor was checked. The methods' agreement is therefore also counted without them."}], "members": [{"member": "bare Ag(111)", "r²SCAN+rVV10": 0.4, "rev-vdW-DF2": 0.77, "RPBE": 2.31}, {"member": "bare Al(111)", "r²SCAN+rVV10": -0.14, "rev-vdW-DF2": -0.13, "RPBE": 1.53}, {"member": "bare Au(111)", "note": "Its own record lists a doubt.", "r²SCAN+rVV10": 0.13, "rev-vdW-DF2": 0.51, "RPBE": 2.27}, {"member": "bare Co(0001)", "note": "Its value was withheld."}, {"member": "bare Cu(100)", "note": "No path was found."}, {"member": "bare Cu(110)", "note": "No path was found."}, {"member": "bare Cu(111)", "note": "Its own record lists a doubt.", "r²SCAN+rVV10": -0.51, "rev-vdW-DF2": 0.12, "RPBE": 2.01}, {"member": "bare Ir(111)", "note": "Its own record lists a doubt. Its path starts with a bond already parted, so its barrier may be only a later part's.", "r²SCAN+rVV10": -3.24, "rev-vdW-DF2": -2.49, "RPBE": -0.45}, {"member": "bare Mo(110)", "r²SCAN+rVV10": -5.24, "rev-vdW-DF2": -4.56, "RPBE": -1.93}, {"member": "bare Nb(110)", "note": "Only a later part of the step has a saddle."}, {"member": "bare Ni(111)", "note": "No path was found."}, {"member": "bare Pd(111)", "note": "Its own record lists a doubt.", "r²SCAN+rVV10": -2.63, "rev-vdW-DF2": -2.05, "RPBE": 0.21}, {"member": "bare Pt(111)", "note": "Its own record lists a doubt.", "r²SCAN+rVV10": -2.72, "rev-vdW-DF2": -2.0, "RPBE": 0.04}, {"member": "bare Re(0001)", "note": "Its own record lists a doubt.", "r²SCAN+rVV10": -3.65, "rev-vdW-DF2": -2.94, "RPBE": -0.53}, {"member": "bare Rh(111)", "note": "No path was found."}, {"member": "bare Ru(0001)", "note": "Its own record lists a doubt. Its barrier is out of a deeper well, in which a bond has already changed.", "r²SCAN+rVV10": -3.83, "rev-vdW-DF2": -3.17, "RPBE": -0.76}, {"member": "bare Ta(110)", "note": "No path was found."}, {"member": "bare Ti(0001)", "note": "Its own record lists a doubt. The program warned of one of its states in rev-vdW-DF2.", "r²SCAN+rVV10": -10.59, "rev-vdW-DF2": -10.67, "RPBE": -6.81}, {"member": "bare TiN(100)", "note": "Only a later part of the step has a saddle."}, {"member": "bare W(110)", "note": "Its own record lists a doubt. Its path starts with one bond already parted, for which no saddle was located.", "r²SCAN+rVV10": -5.3, "rev-vdW-DF2": -4.54, "RPBE": -1.95}, {"member": "bare cubic TaN(100), distorted", "note": "No path was found."}], "agreement": {"margin": 0.03, "rev-vdW-DF2 against r²SCAN+rVV10": {"on_each_member's_sign": {"agree": 11, "disagree": 1}, "on_each_pair's_order": {"agree": 63, "disagree": 2, "too_close_to_tell": 1}, "mean_difference": 0.514, "mean_absolute_difference_as_percent_of_the_mean_size": 16.5, "mean_absolute_difference_in_changes_between_members_as_percent_of_their_mean_size": 9.0}, "RPBE against r²SCAN+rVV10": {"on_each_member's_sign": {"agree": 8, "disagree": 4}, "on_each_pair's_order": {"agree": 64, "disagree": 1, "too_close_to_tell": 1}, "mean_difference": 2.77, "mean_absolute_difference_as_percent_of_the_mean_size": 86.7, "mean_absolute_difference_in_changes_between_members_as_percent_of_their_mean_size": 21.4}}}, {"quantity": "the adsorption energy, in eV", "methods_and_checks": [{"for": ["bare Ag(111)", "bare Al(111)", "bare Au(111)", "bare Cu(100)", "bare Cu(110)", "bare Cu(111)", "bare Mo(110)", "bare Nb(110)", "bare Pt(111)", "bare Re(0001)", "bare Rh(111)", "bare Ru(0001)", "bare Ta(110)", "bare TiN(100)", "bare cubic TaN(100), distorted"], "about": "Plane-wave PAW DFT on slabs in the DFT code, with no zero-point terms. A learned potential proposed the structures, r²SCAN+rVV10 converged them, and any other method is a single point on those. This sort of step missed our check against measurements. Against 10 barriers from the gas to the dissociation of H₂, CH₄ and NH₃ on elemental metals, derived from experiments, r²SCAN+rVV10 was off by 0.34 eV on average (55% of their mean size), and too low in 9. Of 24 differences over 0.3 eV between those cases, r²SCAN+rVV10 had the right sign in 24, and was off by 0.26 eV (35%) on average. Most of the references are for a rigid face, where ours relaxes. That of H₂ on Ru is on the way in from the gas, where ours is a later saddle. No precursor was checked. RPBE has no dispersion term, so can put a state that dispersion binds, as it does a large adsorbed molecule, far too high. The methods' agreement is therefore also counted without it."}, {"for": ["bare Co(0001)", "bare Ni(111)", "bare Pd(111)", "bare Ti(0001)"], "about": "Plane-wave PAW DFT on slabs in the DFT code, with no zero-point terms. A learned potential proposed the structures, r²SCAN+rVV10 converged them, and any other method is a single point on those. This sort of step missed our check against measurements. Against 10 barriers from the gas to the dissociation of H₂, CH₄ and NH₃ on elemental metals, derived from experiments, r²SCAN+rVV10 was off by 0.34 eV on average (55% of their mean size), and too low in 9. Of 24 differences over 0.3 eV between those cases, r²SCAN+rVV10 had the right sign in 24, and was off by 0.26 eV (35%) on average. Most of the references are for a rigid face, where ours relaxes. That of H₂ on Ru is on the way in from the gas, where ours is a later saddle. No precursor was checked. The methods' agreement is therefore also counted without them."}], "members": [{"member": "bare Ag(111)", "r²SCAN+rVV10": -0.46, "rev-vdW-DF2": -0.27, "RPBE": 0.36}, {"member": "bare Al(111)", "r²SCAN+rVV10": -0.36, "rev-vdW-DF2": -0.33, "RPBE": 0.19}, {"member": "bare Au(111)", "note": "Its own record lists a doubt.", "r²SCAN+rVV10": -0.52, "rev-vdW-DF2": -0.31, "RPBE": 0.39}, {"member": "bare Co(0001)", "note": "Its own record lists a doubt.", "r²SCAN+rVV10": -2.64, "rev-vdW-DF2": -2.45, "RPBE": -0.09}, {"member": "bare Cu(100)", "note": "Its own record lists a doubt.", "r²SCAN+rVV10": -0.84, "rev-vdW-DF2": -0.07, "RPBE": 1.97}, {"member": "bare Cu(110)", "note": "Its own record lists a doubt.", "r²SCAN+rVV10": -1.29, "rev-vdW-DF2": -0.54, "RPBE": 1.23}, {"member": "bare Cu(111)", "note": "Its own record lists a doubt.", "r²SCAN+rVV10": -0.52, "rev-vdW-DF2": 0.09, "RPBE": 1.94}, {"member": "bare Mo(110)", "r²SCAN+rVV10": -5.32, "rev-vdW-DF2": -4.74, "RPBE": -2.18}, {"member": "bare Nb(110)", "note": "Its own record lists a doubt. Its path starts with one bond already parted, for which no saddle was located.", "r²SCAN+rVV10": -7.71, "rev-vdW-DF2": -6.68, "RPBE": -3.95}, {"member": "bare Ni(111)", "r²SCAN+rVV10": -2.77, "rev-vdW-DF2": -2.2, "RPBE": 0.24}, {"member": "bare Pd(111)", "note": "Its own record lists a doubt.", "r²SCAN+rVV10": -2.65, "rev-vdW-DF2": -2.07, "RPBE": 0.19}, {"member": "bare Pt(111)", "note": "Its own record lists a doubt.", "r²SCAN+rVV10": -2.79, "rev-vdW-DF2": -2.11, "RPBE": -0.06}, {"member": "bare Re(0001)", "note": "Its own record lists a doubt.", "r²SCAN+rVV10": -3.66, "rev-vdW-DF2": -2.93, "RPBE": -0.5}, {"member": "bare Rh(111)", "note": "Its own record lists a doubt.", "r²SCAN+rVV10": -3.34, "rev-vdW-DF2": -2.65, "RPBE": -0.17}, {"member": "bare Ru(0001)", "note": "Its own record lists a doubt. Its barrier is out of a deeper well, in which a bond has already changed.", "r²SCAN+rVV10": -3.93, "rev-vdW-DF2": -3.26, "RPBE": -0.8}, {"member": "bare Ta(110)", "r²SCAN+rVV10": -10.3, "rev-vdW-DF2": -8.6, "RPBE": -5.56}, {"member": "bare Ti(0001)", "r²SCAN+rVV10": -11.41, "rev-vdW-DF2": -11.38, "RPBE": -7.56}, {"member": "bare TiN(100)", "note": "Its own record lists a doubt. Its path starts with one bond already parted, for which no saddle was located. Its barrier is out of a deeper well, in which a bond has already changed. The program warned of one of its states in rev-vdW-DF2 and RPBE.", "r²SCAN+rVV10": -1.7, "rev-vdW-DF2": -1.13, "RPBE": 0.78}, {"member": "bare cubic TaN(100), distorted", "note": "Its own record lists a doubt. The program warned of one of its states in rev-vdW-DF2 and RPBE.", "r²SCAN+rVV10": -3.53, "rev-vdW-DF2": -2.6, "RPBE": 0.15}], "agreement": {"margin": 0.03, "rev-vdW-DF2 against r²SCAN+rVV10": {"on_each_member's_sign": {"agree": 18, "disagree": 1}, "on_each_pair's_order": {"agree": 158, "disagree": 9, "too_close_to_tell": 4}, "mean_difference": 0.606, "mean_absolute_difference_as_percent_of_the_mean_size": 17.5, "mean_absolute_difference_in_changes_between_members_as_percent_of_their_mean_size": 12.3}, "RPBE against r²SCAN+rVV10": {"on_each_member's_sign": {"agree": 9, "disagree": 10}, "on_each_pair's_order": {"agree": 145, "disagree": 19, "too_close_to_tell": 7}, "mean_difference": 2.75, "mean_absolute_difference_as_percent_of_the_mean_size": 79.6, "mean_absolute_difference_in_changes_between_members_as_percent_of_their_mean_size": 33.9}}}, {"quantity": "the reaction energy, in eV", "methods_and_checks": [{"for": ["bare Ag(111)", "bare Al(111)", "bare Au(111)", "bare Cu(100)", "bare Cu(110)", "bare Cu(111)", "bare Ir(111)", "bare Mo(110)", "bare Nb(110)", "bare Pt(111)", "bare Re(0001)", "bare Rh(111)", "bare Ru(0001)", "bare Ta(110)", "bare TiN(100)", "bare W(110)", "bare cubic TaN(100), distorted"], "about": "Plane-wave PAW DFT on slabs in the DFT code, with no zero-point terms. A learned potential proposed the structures, r²SCAN+rVV10 converged them, and any other method is a single point on those. This sort of step missed our check against measurements. Against 10 barriers from the gas to the dissociation of H₂, CH₄ and NH₃ on elemental metals, derived from experiments, r²SCAN+rVV10 was off by 0.34 eV on average (55% of their mean size), and too low in 9. Of 24 differences over 0.3 eV between those cases, r²SCAN+rVV10 had the right sign in 24, and was off by 0.26 eV (35%) on average. Most of the references are for a rigid face, where ours relaxes. That of H₂ on Ru is on the way in from the gas, where ours is a later saddle. No precursor was checked. RPBE has no dispersion term, so can put a state that dispersion binds, as it does a large adsorbed molecule, far too high. The methods' agreement is therefore also counted without it."}, {"for": ["bare Co(0001)", "bare Ni(111)", "bare Pd(111)", "bare Ti(0001)"], "about": "Plane-wave PAW DFT on slabs in the DFT code, with no zero-point terms. A learned potential proposed the structures, r²SCAN+rVV10 converged them, and any other method is a single point on those. This sort of step missed our check against measurements. Against 10 barriers from the gas to the dissociation of H₂, CH₄ and NH₃ on elemental metals, derived from experiments, r²SCAN+rVV10 was off by 0.34 eV on average (55% of their mean size), and too low in 9. Of 24 differences over 0.3 eV between those cases, r²SCAN+rVV10 had the right sign in 24, and was off by 0.26 eV (35%) on average. Most of the references are for a rigid face, where ours relaxes. That of H₂ on Ru is on the way in from the gas, where ours is a later saddle. No precursor was checked. The methods' agreement is therefore also counted without them."}], "members": [{"member": "bare Ag(111)", "r²SCAN+rVV10": -0.72, "rev-vdW-DF2": -0.23, "RPBE": 1.38}, {"member": "bare Al(111)", "r²SCAN+rVV10": -0.62, "rev-vdW-DF2": -0.6, "RPBE": 0.66}, {"member": "bare Au(111)", "note": "Its own record lists a doubt.", "r²SCAN+rVV10": -0.93, "rev-vdW-DF2": -0.42, "RPBE": 1.46}, {"member": "bare Co(0001)", "note": "Its own record lists a doubt.", "r²SCAN+rVV10": -3.01, "rev-vdW-DF2": -2.78, "RPBE": -0.53}, {"member": "bare Cu(100)", "note": "Its own record lists a doubt.", "r²SCAN+rVV10": -2.38, "rev-vdW-DF2": -1.63, "RPBE": 0.26}, {"member": "bare Cu(110)", "note": "Its own record lists a doubt.", "r²SCAN+rVV10": -2.98, "rev-vdW-DF2": -2.17, "RPBE": -0.35}, {"member": "bare Cu(111)", "note": "Its own record lists a doubt.", "r²SCAN+rVV10": -1.82, "rev-vdW-DF2": -1.16, "RPBE": 0.74}, {"member": "bare Ir(111)", "note": "Its own record lists a doubt. Its path starts with a bond already parted, so its barrier may be only a later part's.", "r²SCAN+rVV10": -4.11, "rev-vdW-DF2": -3.36, "RPBE": -1.27}, {"member": "bare Mo(110)", "r²SCAN+rVV10": -6.4, "rev-vdW-DF2": -5.62, "RPBE": -2.76}, {"member": "bare Nb(110)", "note": "Its own record lists a doubt.", "r²SCAN+rVV10": -8.49, "rev-vdW-DF2": -7.24, "RPBE": -4.29}, {"member": "bare Ni(111)", "note": "On a finer k-mesh, r²SCAN+rVV10 gives -3.48 eV.", "r²SCAN+rVV10": -3.45, "rev-vdW-DF2": -3.09, "RPBE": -0.71}, {"member": "bare Pd(111)", "note": "Its own record lists a doubt.", "r²SCAN+rVV10": -3.99, "rev-vdW-DF2": -3.46, "RPBE": -1.1}, {"member": "bare Pt(111)", "note": "Its own record lists a doubt.", "r²SCAN+rVV10": -4.03, "rev-vdW-DF2": -3.3, "RPBE": -1.04}, {"member": "bare Re(0001)", "note": "Its value was withheld."}, {"member": "bare Rh(111)", "note": "Its own record lists a doubt.", "r²SCAN+rVV10": -4.29, "rev-vdW-DF2": -3.66, "RPBE": -1.29}, {"member": "bare Ru(0001)", "note": "Its own record lists a doubt. Its barrier is out of a deeper well, in which a bond has already changed.", "r²SCAN+rVV10": -4.51, "rev-vdW-DF2": -3.82, "RPBE": -1.52}, {"member": "bare Ta(110)", "r²SCAN+rVV10": -9.79, "rev-vdW-DF2": -8.12, "RPBE": -5.14}, {"member": "bare Ti(0001)", "note": "Its own record lists a doubt. The program warned of one of its states in rev-vdW-DF2.", "r²SCAN+rVV10": -13.3, "rev-vdW-DF2": -13.27, "RPBE": -9.01}, {"member": "bare TiN(100)", "note": "Its own record lists a doubt. Its barrier is out of a deeper well, in which a bond has already changed. The program warned of one of its states in rev-vdW-DF2 and RPBE.", "r²SCAN+rVV10": -2.57, "rev-vdW-DF2": -1.87, "RPBE": 0.27}, {"member": "bare W(110)", "note": "Its own record lists a doubt.", "r²SCAN+rVV10": -6.31, "rev-vdW-DF2": -5.39, "RPBE": -2.64}, {"member": "bare cubic TaN(100), distorted", "note": "Its own record lists a doubt. The program warned of one of its states in rev-vdW-DF2 and RPBE.", "r²SCAN+rVV10": -4.09, "rev-vdW-DF2": -3.36, "RPBE": -0.89}], "agreement": {"margin": 0.03, "rev-vdW-DF2 against r²SCAN+rVV10": {"on_each_member's_sign": {"agree": 20, "disagree": 0}, "on_each_pair's_order": {"agree": 183, "disagree": 5, "too_close_to_tell": 2}, "mean_difference": 0.662, "mean_absolute_difference_as_percent_of_the_mean_size": 15.1, "mean_absolute_difference_in_changes_between_members_as_percent_of_their_mean_size": 11.8}, "RPBE against r²SCAN+rVV10": {"on_each_member's_sign": {"agree": 14, "disagree": 6}, "on_each_pair's_order": {"agree": 179, "disagree": 7, "too_close_to_tell": 4}, "mean_difference": 3.0, "mean_absolute_difference_as_percent_of_the_mean_size": 68.4, "mean_absolute_difference_in_changes_between_members_as_percent_of_their_mean_size": 25.6}}}]}